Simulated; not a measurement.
{"formula": "BaY2Si3O10", "space_group": "P2_1/m", "property": "lattice thermal conductivity", "of": {"temperature_K": 300}, "method": {"name": "the phonons' Boltzmann equation with three-phonon, four-phonon and isotope scattering, and wave-like tunnelling between branches, on forces from r²SCAN", "program": "The DFT code, phono3py 4.13 and FourPhonon 1.3, with our own scripts for the force constants", "known_error": "In our test of r²SCAN near 300 K on 44 crystals that are bonded in three dimensions, it lay typically 13% above single crystals' measured values and 50% above polycrystals', and one in ten was off by a factor of 2."}, "notes": ["The conductivity is a mean over directions, for the perfect lattice as it is at 0 K, whether or not that survives to this temperature.", "The force constants were fitted to the forces in 70 randomly displaced supercells, with Born charges found by perturbation theory with r²SCAN.", "The strongest bonds set the cubic forces' share, which says little of a loosely held atom.", "The carriers' medians are weighted by the heat that each mode carries, and that of the free path needn't be the product of the other two. These medians follow whichever modes still carry the heat, so more scattering can raise them.", "Branches are counted from the lowest at each wavevector.", "The phonons' mesh has 147 wavevectors, and a listed mode's share of the heat is that of all its equivalent wavevectors together. The modes nearest Γ also stand for the longer waves that the mesh misses, so their shares, and those of the lowest frequencies, depend on the mesh.", "Tunnelling between branches is in the conductivity, and is left out of the shares of the heat and of the medians.", "The grains' walls are taken to scatter every phonon. The values by axis within one grain have the bulk crystal's tunnelling.", "An element's sites are numbered in the order in which the structure lists them.", "Wavevectors q are in the reciprocal axes of the conventional cell.", "The remaining notes are on the crystal's structure and ground state.", "The gap in r²SCAN is typically 20 to 30% too narrow, by our tests."], "values": {"conductivity_W_per_m_K": 3.1, "conductivity_by_axis_W_per_m_K": {"a": 3.2, "b": 2.6, "c": 3.7}, "isotopically_pure_conductivity_W_per_m_K": 3.1, "conductivity_in_100_nm_grains_W_per_m_K": 2.3, "conductivity_by_axis_within_one_100_nm_grain_W_per_m_K": {"a": 2.2, "b": 2.1, "c": 2.7}, "frequency_below_which_heat_is_carried_in_100_nm_grains_cm-1": {"50%": 63, "90%": 275}, "percent_of_heat_by_the_lowest_three_branches_in_100_nm_grains": 51, "lattice_thermal_diffusivity_mm2_per_s": 1.5, "isochoric_heat_capacity_MJ_per_m3_K": 2.1, "heat_carriers": {"median_free_path_nm": 25, "median_speed_km_per_s": 2.7, "median_lifetime_ps": 10, "percent_of_heat_capacity_that_carries_half_the_heat": 0.7}, "frequency_below_which_heat_is_carried_cm-1": {"50%": 52, "90%": 211}, "percent_of_heat_by_frequency_cm-1": {"0 to 50": 41, "50 to 100": 34, "100 to 150": 9, "150 to 200": 4, "200 to 250": 3, "250 to 300": 2, "300 to 350": 1, "350 to 400": 1, "over 400": 4}, "percent_of_heat_by_branch": {"1": 23, "2": 26, "3": 14, "4": 5, "5": 3, "6": 1, "7 to 96": 27}, "modes_that_carry_the_most_heat": [{"branch": 1, "at": "q = (1/7, 0, 0)", "equivalent_wavevectors": 2, "frequency_cm-1": 30, "speed_km_per_s": 3.2, "lifetime_ps": 61, "percent_of_heat": 5.6}, {"branch": 2, "at": "q = (0, 0, 1/7)", "equivalent_wavevectors": 2, "frequency_cm-1": 25, "speed_km_per_s": 3.4, "lifetime_ps": 67, "percent_of_heat": 5.1}, {"branch": 3, "at": "q = (0, 0, 1/7)", "equivalent_wavevectors": 2, "frequency_cm-1": 51, "speed_km_per_s": 6.4, "lifetime_ps": 16, "percent_of_heat": 4.5}, {"branch": 2, "at": "q = (0, 1/3, 1/7)", "equivalent_wavevectors": 4, "frequency_cm-1": 44, "speed_km_per_s": 3.7, "lifetime_ps": 15, "percent_of_heat": 3.3}, {"branch": 2, "at": "q = (0, 1/3, 0)", "equivalent_wavevectors": 2, "frequency_cm-1": 35, "speed_km_per_s": 3.8, "lifetime_ps": 19, "percent_of_heat": 2.7}, {"branch": 3, "at": "q = (1/7, 0, −1/7)", "equivalent_wavevectors": 2, "frequency_cm-1": 63, "speed_km_per_s": 5.5, "lifetime_ps": 11, "percent_of_heat": 2.7}, {"branch": 1, "at": "q = (0, 1/3, 1/7)", "equivalent_wavevectors": 4, "frequency_cm-1": 36, "speed_km_per_s": 3.6, "lifetime_ps": 13, "percent_of_heat": 2.6}, {"branch": 2, "at": "q = (1/7, 0, 0)", "equivalent_wavevectors": 2, "frequency_cm-1": 34, "speed_km_per_s": 3.4, "lifetime_ps": 22, "percent_of_heat": 2.3}], "heat_capacity_weighted_anharmonic_linewidth_percent_of_frequency": 1.8, "cubic_forces_at_classical_thermal_displacements_percent_of_harmonic": 13, "four_phonon_percent_of_heat_carrying_phonons_scattering": 8, "tunnelling_percent_of_conductivity": 12}, "structure": {"cell": {"a": 5.414, "b": 12.2, "c": 6.867, "beta": 106.5}, "sites": [["Ba", "2e", 0.2381, 0.25, 0.4827], ["Y", "4f", 0.1581, 0.599, 0.1842], ["Si", "2e", 0.418, 0.25, 0.0119], ["Si", "4f", 0.3045, 0.5615, 0.7135], ["O", "2e", 0.1249, 0.25, 0.8656], ["O", "2e", 0.6281, 0.25, 0.8858], ["O", "4f", 0.1032, 0.5506, 0.8514], ["O", "4f", 0.1637, 0.6229, 0.5033], ["O", "4f", 0.4326, 0.0547, 0.6903], ["O", "4f", 0.4523, 0.1428, 0.1613]], "relaxed_in": "r²SCAN", "starting_structure": "a measured one from the Crystallography Open Database"}, "ground_state": {"method": "r²SCAN", "program": "dft", "energy_above_hull_meV_per_atom": 0, "magnetic_order": "none"}, "notes_on_the_results": {"notes": ["The conductivity would be 9% higher without four-phonon scattering, and unchanged in the relaxation-time approximation.", "Our own correction for the longest sound waves, which phono3py's mesh samples poorly, gives 16% of the conductivity.", "Tunnelling isn't calculated again for the mean values without four-phonon scattering, with one isotope of each element and in grains, but is held at 0.39 W/(m K).", "By the fitted force constants, the lowest optical mode at Γ is 64 cm⁻¹, with 35% of its kinetic energy on Y, 30% on O (11% on O3 and 11% on O4), 23% on Ba and 11% on Si (10% on Si2); and the lowest mode of the waves that double the cell, at q = (0, 1/2, 0), is 34 cm⁻¹, moving the atoms mostly along c, with 32% of its kinetic energy on Y, 30% on O, 22% on Ba and 15% on Si (10% on Si2). Under 40 cm⁻¹ the fit can be off by tens of cm⁻¹, and can hide a weak instability.", "A separate calculation of its harmonic spectrum, by frozen waves, found no imaginary mode at its own wavevectors."]}, "run_times": {"this_property": ["Drawing of randomly displaced supercells: 3 s on 4 vCPUs (Intel Xeon).", "r²SCAN single point, 74 runs: from 9 s (96 atoms, 2 k-points) to 45 s (160 atoms, 6 k-points) on 16 vCPUs (AMD EPYC), summing to 21 min.", "r²SCAN DFPT permittivity and Born charges with their ground state (32 atoms, 24 k-points, further k-points of its own for the field's response): 27 s on 16 vCPUs (AMD EPYC).", "phono3py and FourPhonon, phonon Boltzmann transport with three-phonon scattering and randomly sampled four-phonon processes, after a fit of force constants to given forces (32 atoms, 147 three-phonon q-points): 9.6 min on 16 vCPUs (Intel Xeon).", "Together these used 8.3 vCPU-hours."]}}